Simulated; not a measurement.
{"formula": "LaPd2Ag", "space_group": "Pmmn", "property": "electric field gradients and quadrupole couplings", "method": {"name": "r²SCAN", "program": "our DFT code", "known_error": "In our tests on 74 crystals, 83 quadrupole couplings of various elements lay typically 10% from the measured ones, and within 25% four times in five, though small ones can be far off."}, "notes": ["The gradients are for atoms at rest. Vzz is the tensor's principal value of largest size. A coupling is the size of eQVzz/h, for the isotope's tabulated quadrupole moment Q (Stone, IAEA, INDC(NDS)-0833, 2021).", "The gradient at Pd is what is left of large parts that cancel. In our repeats of gradients over 0.3 × 10²¹ V/m² that passed our other checks, our DFT code's and VASP's sizes differed by over a quarter at 3 of 36 sites of Pd and 12 of 55 of Pt."], "caution": "Some of these results are doubtful; see the notes after them.", "values": {"sites": {"La": {"Vzz_1e21_V_per_m2": -7.25, "asymmetry": 0.04, "Vzz_axis": "along c", "isotope": "139La", "quadrupole_coupling_size_MHz": 36.1, "highest_NQR_line_MHz": 7.73}, "Pd": {"Vzz_1e21_V_per_m2": 7.27, "asymmetry": 0.35, "isotope": "105Pd", "quadrupole_coupling_size_MHz": 116, "highest_NQR_line_MHz": 34.0}, "Ag": {"Vzz_1e21_V_per_m2": -8.71, "asymmetry": 0.32}}}, "structure": {"origin_choice": 2, "cell": {"a": 4.695, "b": 6.3, "c": 5.556}, "sites": [["La", "2a", 0.25, 0.25, 0.1646], ["Pd", "4e", 0.25, 0.0231, 0.6591], ["Ag", "2b", 0.25, 0.75, 0.2606]], "relaxed_in": "r²SCAN", "starting_structure": "a calculated one from the Alexandria database"}, "ground_state": {"method": "r²SCAN", "program": "our DFT code", "energy_above_hull_meV_per_atom": 64, "magnetic_order": "none"}, "notes_on_the_results": {"notes": ["At Pd and Ag, a coarser mesh of k-points may change the gradient by up to a quarter, or by 0.04 × 10²¹ V/m² where it is small."]}, "run_times": {"this_property": ["Our DFT code, r²SCAN single point with electric field gradients, 2 runs (8 atoms): 17 s (1,120 k-points) and 26 s (2,420 k-points) on 16 vCPUs (AMD EPYC)."]}}